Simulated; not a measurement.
{"formula": "Ag2CdSnSe2S2", "space_group": "C2", "property": "electronic permittivity and Born charges", "method": {"name": "HSE06 perturbation theory, with the ions held, on the structure from r²SCAN+rVV10", "program": "dft", "known_error": "In our tests of HSE06 on 19 crystals without moments, the electronic permittivity was typically 2% from the measured one, and at worst 35% too low."}, "notes": ["The structure's stability wasn't tested in HSE06.", "The values leave out spin–orbit coupling.", "The remaining notes are on the crystal's structure and ground state.", "r²SCAN+rVV10 puts Cu's and Ag's filled d levels too high, so such a compound's gap is typically 0.6 to 1.1 eV too narrow, and can close."], "caution": "Some of these results are doubtful; see the notes after them.", "values": {"electronic_permittivity": null, "refractive_index": null, "principal_refractive_indices": null, "birefringence": null, "reflectance_below_the_gap": null, "electronic_polarisability_Å3_per_formula_unit": null, "electronic_permittivity_tensor": null, "born_charges_e": null}, "structure": {"cell": {"a": 13.42, "b": 5.813, "c": 5.84, "beta": 115.35}, "sites": [["Ag", "4c", 0.2498, 0, 0.2867], ["Cd", "2a", 0, 0.5089, 0], ["Sn", "2b", 0, 0.0143, 0.5], ["Se", "4c", 0.1295, 0.7674, 0.867], ["S", "4c", 0.1168, 0.2491, 0.372]], "relaxed_in": "r²SCAN+rVV10", "starting_structure": "a calculated one from the Open Quantum Materials Database"}, "ground_state": {"method": "r²SCAN+rVV10", "program": "dft", "energy_above_hull_meV_per_atom": 20, "magnetic_order": "none"}, "notes_on_the_results": {"notes": ["The numbers that follow are only as calculated, and are too unsure to count as results. The response to a field didn't converge with the k-points of our usual mesh, and no finer one was run.", "Electronic permittivity ε∞, with the ions held: 6.23 along b, and from 6.21 to 6.56 in the plane of a and c, with a mean of 6.33. Well below the gap and above the vibrations, the mean gives a refractive index of 2.516, and the birefringence is 0.068.", "Born charges in e, as means over directions: Ag +1.18, Cd +2.30 (principal values +1.70, +2.60 and +2.60), Sn +3.00, Se −1.77 (principal values −2.43, −1.64 and −1.25), S −2.06 (principal values −2.86, −1.84 and −1.48).", "Where the gap without exact exchange is narrow or closed, as it is here, HSE06's electronic permittivity can be far off."]}, "run_times": {"this_property": ["HSE06 single point (8 atoms, 36 k-points): 18 s on 16 vCPUs (AMD EPYC).", "HSE06 DFPT permittivity and Born charges with their ground state (8 atoms, 36 k-points): 17 min on 16 vCPUs (AMD EPYC).", "Together these used 4.5 vCPU-hours."]}}